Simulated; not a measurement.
{"fragment": "Ta", "formula": "Ta", "covered_by": "C*, 12 in the cell, or 8.6 a nm²", "face": "Al₃Ta(110)", "about": "Part of a network of reactions for the thermal atomic layer deposition of Al3Ta on itself. The slab was cut from the crystal at rev-vdW-DF2's lattice (a = 3.846, c = 8.550 Å), and is 8.1 Å thick, with its lowest 57% of atoms held and Al outermost. In rev-vdW-DF2 it had the lowest surface energy of 23 endings of 9 low-index faces that aren't polar, each in its smallest cell, at chemical potentials midway between those of the film's equilibria with its two neighbouring solids. In rev-vdW-DF2's tests of this slab with Cl, CO and an adatom, a finer k-mesh than the energies' moved an energy of adsorption by up to 0.01 eV (0.7%), a wider cell (where the site was the same) by 0.01 eV (0.6%), and more held layers by 0.04 eV (2.3%), where the percentages are of those energies' mean size.", "method": "Plane-wave PAW DFT in our DFT code. rev-vdW-DF2 made the structures and vibrations, from starts that learned potentials proposed, and r²SCAN+rVV10, optB88-vdW and RPBE are single points on those structures. optB88-vdW is close kin to rev-vdW-DF2, so their agreement shows little. RPBE has no dispersion, so it binds large fragments too weakly, to the slab and to each other. A star marks what is adsorbed. Energies are electronic, with no zero-point energy unless they say so. PET-MAD ran with D3 dispersion. The slab is Al66Ta18, with its lowest 48 atoms held, in a cell of 1.40 nm² by 22.5 Å, with a dipole correction. Its k-mesh is 2×2 shifted for structures and 3×3 for energies, which are extrapolated from a Gaussian smearing of 0.2 eV. Each energy had a search for lower electronic states. rev-vdW-DF2's also tested for a magnet, and the other methods have spin only where it found one. In a bond or a structure the slab's atoms are marked (s) and the layer's (l), and z is from the slab's highest atom under the layer alone. Atoms count as bonded within 1.22 times the sum of their covalent radii plus 0.1 Å, and hollows of different stacking aren't told apart. Wavenumbers are with the slab held still, so by the reduced mass the stretch of a bond to one of its atoms is too low, by up to about half where that atom is much the lighter. The layer is held still too, so the stretch of a heavy atom's bond to one of its light atoms can be several times too low. The layer's copies are spectators, and whatever the equation names is added to them. Every structure has that same count, which stay whole on the slab but are arranged anew, and its energy is taken against the layer alone, as its own search arranged it, which needn't be the lowest way. What is added can squeeze the spectators into the rest of a small cell, which can cost more than on a wide face at this coverage. Only a metal atom that is added, bare or in a complex, may bond to spectators, and not if one of its ligands is their like. Any other bond to one counts as another species, and so as another step. Whether such a layer would form, or last at a process's temperature, isn't tested here.", "the_layer_alone_in_rev-vdW-DF2": {"copies_by_their_bonds": {"C to 4 Al and 1 Ta": 6, "C to 3 Al and 1 Ta": 3, "C to 4 Al and 2 Ta": 1, "C to 5 Al and 2 Ta": 1, "C to 5 Al and 1 Ta": 1}, "copies_under_a_slab_atom": 8, "it_rebuilds_the_face": "It moves atoms of the slab by up to about 1.7 Å."}, "known_errors": ["Against 9 binding energies of H, O and small molecules on Ru, Rh and Ir, derived from measurements, the mean absolute error was 0.33 eV (29% of the mean size) in rev-vdW-DF2, 0.49 (43%) in r²SCAN+rVV10, 0.33 (29%) in optB88-vdW and 0.29 (25%) in RPBE. In rev-vdW-DF2, all of them were too strong. RPBE's error is mostly that of NH₃ and two alkanes, which it binds too weakly or not at all. In rev-vdW-DF2, 7 differences between them of over 0.2 eV (0.61 on average) were 25% off, and 100% had the right sign. So rev-vdW-DF2 missed our pass mark (0.2 eV and 25%, with differences under 50% off and 85% right in sign). Trends between faces are barely tested. No measured case had a halogen, a precursor or a large ligand, or was on Mo or a compound.", "That check is of clean faces. Among spectators only two values were checked, water's binding among O on Ru and CO's barrier to burning among O on Rh (with 0.44 of a layer, against the measured 0.5), and the mean absolute error was 0.18 eV (20% of the mean size) in rev-vdW-DF2, 0.33 (37%) in r²SCAN+rVV10, 0.18 (21%) in optB88-vdW and 0.27 (30%) in RPBE. These are too few for a pass.", "A lower arrangement may exist. A fragment that is no step's reactant has seldom had such a start.", "Of 161 random states and tops on covered faces, a search twice as long from another seed found one lower by over 0.1 eV for 29 (18%), by 1.12 eV at most, and only a higher one for 25. It found one for 1 of the 2 that had none.", "In 14 random cases with no spin in the narrower cells, VASP's r²SCAN+rVV10 gave the saddles' heights over their two ends within 0.008 eV of this program's on average (1.0% of their mean size), and 0.04 eV at worst."], "search": "The learned potential PET-MAD relaxed 124 starts, and then 64 changes to the lowest. Some were set aside, as two spectators came within bonding distance (76 starts). Another learned potential relaxed the lowest again. DFT relaxed 5 of the proposed structures.", "reaction": "Ta(solid) → Ta*", "its_energy_eV": {"covered": {"r²SCAN+rVV10": -0.19, "optB88-vdW": -0.1, "RPBE": -0.29, "signs": "agree"}, "clean": {"rev-vdW-DF2": 2.2, "r²SCAN+rVV10": 2.41, "optB88-vdW": 2.14, "RPBE": 2.03}}, "rise_from_the_clean_face_eV": {"rev-vdW-DF2": -2.43, "r²SCAN+rVV10": -2.6, "optB88-vdW": -2.24, "RPBE": -2.32, "range": "0.36 eV, 15% of their mean size (0.36 eV without RPBE)", "signs": "agree"}, "in_rev-vdW-DF2": {"bonded": "Ta to 6 Al and 1 Ta; Ta to a spectator's C (×3)", "bonded_on_the_clean_face": "Ta to 6 Al and 1 Ta", "bonds_to_the_slab_Å": {"Ta1–Al(s)": [2.75, 2.75, 3.0, 3.1, 3.23, 3.38], "Ta1–Ta(s)": [2.75]}, "bader_charge_e": "not given, as its basins were doubtful", "work_function_eV": {"the_layer_alone": 4.21, "with_it": 4.3}, "wavenumbers_cm-1": "141 147 178", "to_the_nearest_spectators_Å": ["Ta1–C(l) 2.03", "Ta1–C(l) 2.16", "Ta1–C(l) 2.16"], "structure_Å": "Ta1 0.00 0.00 -0.55; Al(s) 0.67 -0.72 -3.63; Ta(s) -0.78 1.81 -2.47; Al(s) 1.96 1.69 -2.08; Al(s) -0.77 -2.78 -2.31; Al(s) 1.06 -2.39 0.27; Al(s) 2.98 -0.73 -0.98; Al(s) -2.46 -1.24 -0.48; C(l) 0.84 -1.49 -1.65; C(l) 0.59 2.08 -0.58; C(l) -1.90 0.34 -1.53"}, "doubts": ["Some of these results are doubtful; see the notes after them."], "notes_on_the_results": {"doubts": ["Ta*, with the layer, moves an atom of the slab by about 2.16 Å, so it doesn't simply lie on the face as that was cut.", "Ta* has an atom of Ta sunk below the slab's outer ones, and lies 0.06 eV in rev-vdW-DF2 under its lowest pose without that. Sites under a face weren't sought, so another face's or fragment's may have been missed."]}, "run_times": ["a search for a fragment's layers with the learned potential PET-MAD (102 atoms): 2,537 s on 16 vCPUs (AMD EPYC).", "anneals by molecular dynamics, and relaxations with a learned potential, and not DFT (96 atoms): 113 s on one shared H100.", "relaxations with a learned potential, and not DFT, 2 runs (96 to 97 atoms): 2 s each on one shared H100.", "rev-vdW-DF2 relaxation of a slab in our DFT code, 10 runs (96 to 97 atoms): 103 to 305 s each on 16 vCPUs (AMD EPYC, Intel Xeon).", "rev-vdW-DF2 single point on a slab in our DFT code, with a search for lower electronic states, 4 runs (96 to 97 atoms): 28 to 446 s each on 16 vCPUs (AMD EPYC, Intel Xeon).", "a search for a fragment's poses with the learned potential PET-MAD (85 atoms): 87 s on 16 vCPUs (Intel Xeon).", "a search for a fragment's poses among spectators with the learned potential PET-MAD (97 atoms): 876 s on 16 vCPUs (AMD EPYC).", "r²SCAN+rVV10 single point on a slab in our DFT code, with a search for lower electronic states, 2 runs (96 to 97 atoms): 174 to 224 s each on 16 vCPUs (AMD EPYC).", "optB88-vdW single point on a slab in our DFT code, with a search for lower electronic states, 2 runs (96 to 97 atoms): 53 to 65 s each on 16 vCPUs (AMD EPYC).", "RPBE single point on a slab in our DFT code, with a search for lower electronic states, 2 runs (96 to 97 atoms): 49 to 83 s each on 16 vCPUs (AMD EPYC, Intel Xeon).", "rev-vdW-DF2 force constants of an adsorbate by finite differences in our DFT code (97 atoms): 167 s on 16 vCPUs (AMD EPYC)."]}